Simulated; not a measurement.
{"formula": "PtAl", "space_group": "P2_13", "property": "electric field gradients and quadrupole couplings", "method": {"name": "r²SCAN", "program": "dft", "known_error": "In our tests on 74 crystals, 83 quadrupole couplings of various elements lay typically 10% from the measured ones, and within 25% four times in five, though small ones can be far off."}, "notes": ["The gradients are for atoms at rest. Vzz is the tensor's principal value of largest size. A coupling is the size of eQVzz/h, for the isotope's tabulated quadrupole moment Q (Stone, IAEA, INDC(NDS)-0833, 2021).", "Spin–orbit coupling is left out, which can move the gradients at and beside Pt. In our tests it moved some heavy elements' by next to nothing, and Bi's in Bi₂Se₃ by over half."], "caution": "The crystal's structure or ground state is in some doubt; see the notes after the results.", "structure": {"cell": {"a": 4.879}, "sites": [["Pt", "4a", 0.0951, 0.0951, 0.0951], ["Al", "4a", 0.4059, 0.4059, 0.4059]], "relaxed_in": "r²SCAN", "starting_structure": "a calculated one from the Materials Project"}, "values": {"sites": {"Pt": {"Vzz_1e21_V_per_m2": null}, "Al": {"Vzz_1e21_V_per_m2": -1.11, "asymmetry": 0.0, "Vzz_axis": "along ⟨111⟩ (towards a neighbouring Pt)", "isotope": "27Al", "quadrupole_coupling_size_MHz": 3.93, "highest_NQR_line_MHz": 1.18}}}, "ground_state": {"method": "r²SCAN", "program": "dft", "energy_above_hull_meV_per_atom": 0, "magnetic_order": "none"}, "notes_on_the_results": {"notes": ["In 10²¹ V/m², Vzz comes out as +0.94 (asymmetry 0.00) at Pt. That isn't given as a value, since it's what is left of large parts that cancel, on which our codes have disagreed.", "By Löwdin's projections, Al's p orbital along the axis of Vzz holds 0.83 electrons, and the two across it 0.74 each on average. These counts move charge from anions to cations, so they compare only between sites with like neighbours, and to about 0.03 electron. So small an imbalance says little about the gradient.", "The remaining notes are on the crystal's structure and ground state.", "Learned potentials relaxed some other structures of this formula and put them higher, and DFT didn't calculate them, so one may still be lower.", "Spin–orbit coupling takes the ground state's density of states at the Fermi level from 0.14 to 0.17 per eV per atom."]}, "run_times": {"this_property": ["r²SCAN single point with electric field gradients (8 atoms, 3,456 k-points): 7 s on 16 vCPUs (AMD EPYC).", "r²SCAN single point with electric field gradients (8 atoms, 1,458 k-points): 28 s on 4 vCPUs (Intel Xeon).", "r²SCAN single point (8 atoms, 686 k-points): 11 s on 4 vCPUs (Intel Xeon).", "Together these used 4.5 vCPU-minutes."]}}